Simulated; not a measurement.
{"formula": "Ti4RuPd", "space_group": "P4/mmm", "property": "relaxed structure and formation energy", "method": {"name": "r²SCAN", "program": "dft", "known_error": "On alloys and other crystals with few anions or none in our tests, it missed measured formation enthalpies by 0.05 eV per atom and volumes by 1.5% on average. Its competing phases and elements may have used any of our builds. Put on one zero, their energies agreed within 0.13 meV per atom in nine of ten, but about one magnetic run in fifty ended in another state."}, "notes": ["A learned potential took the relaxation's first steps, and DFT finished it. No distortion of lower symmetry was looked for, except any that an order of spins or orbitals brings, so the crystal may be unstable against one.", "The hull is built from a list of measured and predicted phases of these elements, in the same method. Most of those were relaxed by a learned potential and then loosely by DFT, which in a few left the potential's cell as it was.", "In our tests the cohesive energies of 22 transition metals missed by 0.4 eV per atom on average, and a compound carries its elements' errors in proportion.", "The states at the Fermi level are averaged over about 0.1 eV.", "A label such as Ti1 counts that element's sites, in the structure's order.", "Our list of phases has no other structure of this formula, so none was compared."], "structure": {"cell": {"a": 3.077, "c": 9.818}, "sites": [["Ti", "2g", 0, 0, 0.3327], ["Ti", "2h", 0.5, 0.5, 0.1546], ["Ru", "1a", 0, 0, 0], ["Pd", "1d", 0.5, 0.5, 0.5]], "relaxed_in": "r²SCAN", "before_relaxation": {"source": "a calculated one from the Alexandria database", "space_group": "P4/mmm", "cell": {"a": 3.084, "c": 9.888}, "sites": [["Ti", "2g", 0, 0, 0.3319], ["Ti", "2h", 0.5, 0.5, 0.1551], ["Ru", "1a", 0, 0, 0], ["Pd", "1d", 0.5, 0.5, 0.5]]}}, "values": {"formation_energy_eV_per_atom": -0.507, "energy_above_hull_meV_per_atom": 6, "cohesive_energy_eV_per_atom": 5.36, "band_gap_eV": 0.0, "states_at_fermi_level_per_eV_per_atom": 0.66, "unenhanced_sommerfeld_coefficient_mJ_per_K2_per_mol_of_atoms": 1.55, "density_g_per_cm3": 7.13, "volume_Å3_per_atom": 15.49, "magnetic_order": "none", "dimensions_of_bonding": 3, "is_polar": false, "nearest_neighbours_Å": {"Ti–Ru": 2.65, "Ti–Pd": 2.73}, "neighbours": {"Ti1": "4 Pd at 2.73 Å, 9 Ti (4 at 2.79, 4 at 3.08 and 1 at 3.29 Å) and 1 Ru at 3.27 Å", "Ti2": "4 Ru at 2.65 Å and 9 Ti (4 at 2.79, 1 at 3.04 and 4 at 3.08 Å)", "Ru": "10 Ti (8 at 2.65 and 2 at 3.27 Å) and 4 Ru at 3.08 Å", "Pd": "8 Ti at 2.73 Å and 4 Pd at 3.08 Å"}, "lowest_mixture_of_other_formulas": [{"formula": "Ti3Ru2", "space_group": "I4/mmm", "share_of_atoms": 0.417, "formation_energy_eV_per_atom": -0.688, "structure_is_from": "our own calculations"}, {"formula": "Ti3Pd", "space_group": "Pm-3n", "share_of_atoms": 0.333, "formation_energy_eV_per_atom": -0.342, "structure_is_from": "the Materials Project"}, {"formula": "Ti2Pd", "space_group": "I4/mmm", "share_of_atoms": 0.25, "formation_energy_eV_per_atom": -0.453, "structure_is_from": "the Materials Project"}], "energy_above_that_mixture_meV_per_atom": 6}, "notes_on_the_results": {"notes": ["The formation energy is relative to ω-Ti (lower in r²SCAN than its usual form), hcp Ru and fcc Pd (ferromagnetic in r²SCAN, unlike the real metal; the moments lower that metal by about 10 meV per Pd atom).", "No lower state came from starting with parallel or opposed spins."]}, "run_times": {"relaxation_and_ground_state": ["The learned potential PET-MAD, first guess at the structure, which DFT may not use (6 atoms): 13 s on 4 vCPUs (AMD EPYC).", "r²SCAN single point, 13 runs: from 7 s (6 atoms, 384 k-points, light settings) to 24 s (12 atoms, 192 k-points, spin-polarised, light settings) on 4 vCPUs (AMD EPYC), summing to 2.9 min.", "r²SCAN relaxation (6 atoms, 392 k-points, 7 steps): 19 s on 4 vCPUs (AMD EPYC).", "r²SCAN relaxation (6 atoms, 972 k-points, 5 steps): 8 s on 16 vCPUs (AMD EPYC).", "r²SCAN single point with band energies (6 atoms, 486 k-points, bands at 234 k-points): 17 s on 4 vCPUs (AMD EPYC).", "Together these used 17 vCPU-minutes."]}}